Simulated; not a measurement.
{"formula": "Co3PtAl4", "space_group": "P4/mmm", "property": "Bader charges", "method": {"name": "r²SCAN, with Bader's analysis of the density", "program": "our DFT code", "known_error": "In our tests on over 100 crystals, our DFT code's and VASP's mean charges of an element differed by 0.01 e in the median, and by about 0.3 e at most, in perchlorates, where our DFT code's match a calculation with all the electrons."}, "notes": ["Sites are numbered by element in the order of the structure's list, and are given only where an element's atoms differ by 0.05 e or more.", "A Bader charge is not an oxidation state: in a salt it's usually smaller, and in an alloy it also counts how the atoms share the space.", "Our own script averages the atoms' charges, and gives any maximum of the density on a bond between two like atoms of a non-metal or metalloid to those atoms.", "Electrons between the atoms, as in an electride, count as an atom's unless the density has a maximum there.", "The values leave out spin–orbit coupling.", "The remaining notes are on the crystal's structure and ground state.", "r²SCAN puts the magnetic metals Cr, Fe and Co too low in energy beside many of their compounds, so one that has been made can seem unstable, most of all where that element is among its competing phases.", "r²SCAN can give a metal moments that are too large, or that the real one lacks, and can choose the wrong order."], "caution": "The crystal's structure or ground state is in some doubt; see the notes after the results.", "values": {"mean_charges_e": {"Co": -1.99, "Pt": -2.05, "Al": 2.0}, "charges_of_unlike_sites_e": {"Al1": 2.07, "Al2": 1.94}, "mean_basin_volumes_Å3": {"Pt": 22.4, "Co": 18.1, "Al": 5.2}}, "structure": {"cell": {"a": 2.889, "c": 11.72}, "sites": [["Pt", "1a", 0, 0, 0], ["Co", "1b", 0, 0, 0.5], ["Co", "2g", 0, 0, 0.2572], ["Al", "2h", 0.5, 0.5, 0.1429], ["Al", "2h", 0.5, 0.5, 0.3806]], "relaxed_in": "r²SCAN", "starting_structure": "a guess, made by putting other elements into a known structure and scaling its cell"}, "ground_state": {"method": "r²SCAN", "program": "our DFT code", "energy_above_hull_meV_per_atom": 33, "magnetic_order": "antiferromagnetic"}, "notes_on_the_results": {"notes": ["The remaining notes are on the crystal's structure and ground state.", "In its magnetic order, a distortion strains the crystal by up to 2.1%, which is averaged out in the structure that is given."]}, "run_times": {"this_property": ["Our DFT code, r²SCAN single point with Bader charges (16 atoms, 432 k-points, spin-polarised): 60 s on 16 vCPUs (AMD EPYC)."]}}